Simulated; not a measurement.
{"formula": "AgC2N3", "space_group": "Pnma", "property": "surface energy and band edges", "of": {"face": "(0 1 1)", "termination": "CN2, with AgC at 0.40 Å beneath it as cut"}, "method": {"name": "r²SCAN+rVV10 on a slab, with HSE06 for the band edges that are marked so", "program": "dft", "known_error": "In our tests on ten faces, ionisation energies were on average 0.4 eV off in HSE06 and 0.8 in r²SCAN, and up to 1.1 and 1.7 too low (MgO), and seven faces' affinities 0.3 and 0.4 eV off on average, and up to 0.9 and 1.2; the surface energy is untested."}, "notes": ["Layers, chains or molecules can stay where the learned potential left them, with forces under the limit, so the outer atoms' moves are unsure.", "The cut breaks only long contacts, 7.2 Ag–N (2.91 to 2.93 Å) per nm², for the two new faces together.", "The slab is bare and stoichiometric. A learned potential (PET-OMat) chose its cut and starting positions, from which r²SCAN+rVV10 relaxed it, with its middle held. A reconstruction may have been missed.", "The remaining notes are on the crystal's structure and ground state.", "The gap in r²SCAN+rVV10 is typically 20 to 30% too narrow, by our tests."], "caution": "Some of these results are doubtful; see the notes after them.", "values": {"surface_energy_J_per_m2": 0.18, "ionisation_energy_eV": 6.35, "electron_affinity_eV": 2.58, "ionisation_energy_hse06_eV": 6.89, "electron_affinity_hse06_eV": 2.2, "gap_at_face_eV": 3.77, "tensile_surface_stress_averaged_over_directions_N_per_m": 0.1, "outer_atoms_move_out_from_slab_middle_A": {"N": -0.1, "C": -0.07}}, "structure": {"cell": {"a": 16.017, "b": 3.399, "c": 6.049}, "sites": [["Ag", "4c", 0.0815, 0.25, 0.103], ["C", "4c", 0.2753, 0.25, 0.9806], ["C", "4c", 0.4109, 0.25, 0.1092], ["N", "4c", 0.2025, 0.25, 0.972], ["N", "4c", 0.3553, 0.25, 0.9564], ["N", "4c", 0.4675, 0.25, 0.2307]], "relaxed_in": "r²SCAN+rVV10", "starting_structure": "a calculated one from the Materials Project", "slab": {"atoms": 144, "thickness_A": 17.8, "surface_cell": {"a": 6.94, "b": 16.02, "gamma": 90.0}}}, "ground_state": {"method": "r²SCAN+rVV10", "program": "dft", "energy_above_hull_meV_per_atom": 423, "magnetic_order": "none"}, "notes_on_the_results": {"notes": ["The surface stress isn't converged with thickness: a thinner slab gives -0.4 N/m.", "The remaining notes are on the crystal's structure and ground state.", "Another structure of this formula, one from the Materials Project in space group P3_121, lies 11 meV per atom below the crystal."]}, "run_times": {"this_property": ["The learned potential PET-OMat, first guess at the structure, which DFT may not use (24 atoms): 15 s on 4 vCPUs (AMD EPYC).", "The learned potential PET-OMat, screening and relaxations of candidate slabs, 3 runs (at most 128 atoms): from 3.9 min (1 face) to 15 min (12 faces) on 16 vCPUs (AMD EPYC), summing to 23 min.", "r²SCAN+rVV10 relaxation in a fixed cell, 6 runs (cell with vacuum): from 18 s (72 atoms, 5 k-points, 5 steps) to 64 s (144 atoms, 3 k-points, 8 steps) on 16 vCPUs (AMD EPYC), summing to 4.1 min.", "r²SCAN+rVV10 single point, 9 runs (cell with vacuum): from 9 s (48 atoms, 4 k-points) to 61 s (144 atoms, 8 k-points) on 16 vCPUs (AMD EPYC), summing to 4.3 min.", "r²SCAN+rVV10 single point, 3 runs (24 atoms): from 21 s (48 k-points) to 25 s (54 k-points) on 4 vCPUs (AMD EPYC), summing to 70 s.", "r²SCAN+rVV10 single point with band energies, 3 runs (cell with vacuum): from 52 s (72 atoms, 12 k-points, bands at 23 k-points) to 2.4 min (144 atoms, 8 k-points, bands at 14 k-points) on 16 vCPUs (AMD EPYC), summing to 5.6 min.", "r²SCAN+rVV10 single point with band energies, 2 runs (24 atoms, bands at 1 k-point): 10 s (18 k-points) and 14 s (24 k-points) on 4 vCPUs (AMD EPYC).", "HSE06 single point with band energies (24 atoms, 18 k-points, bands at 6 k-points): 18 s on 16 vCPUs (AMD EPYC).", "HSE06 single point, 3 runs (cell with vacuum): from 43 s (48 atoms, 4 k-points) to 1.8 min (96 atoms, 2 k-points) on 16 vCPUs (AMD EPYC), summing to 4.0 min.", "Together these used 11 vCPU-hours.", "These runs were for 3 cuts of its faces together."]}}